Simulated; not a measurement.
{"formula": "Yb2Ge", "space_group": "Pnma", "property": "Bader charges", "method": {"name": "r²SCAN, with Bader's analysis of the density", "program": "our DFT code", "known_error": "In our tests on over 100 crystals, our DFT code's and VASP's mean charges of an element differed by 0.01 e in the median, and by about 0.3 e at most, in perchlorates, where our DFT code's match a calculation with all the electrons."}, "notes": ["Sites are numbered by element in the order of the structure's list, and are given only where an element's atoms differ by 0.05 e or more.", "A Bader charge is not an oxidation state: in a salt it's usually smaller, and in an alloy it also counts how the atoms share the space.", "Our own script averages the atoms' charges, and gives any maximum of the density on a bond between two like atoms of a non-metal or metalloid to those atoms.", "Electrons between the atoms, as in an electride, count as an atom's unless the density has a maximum there.", "The values leave out spin–orbit coupling.", "The remaining notes are on the crystal's structure and ground state.", "r²SCAN binds trivalent Yb too weakly, by about 0.6 eV for each Yb atom beyond its usual error, and divalent YbCl₂ by 0.4, in our tests against measurement. It also puts Yb's filled 4f levels too high, which narrows the gap of a compound of divalent Yb or closes it."], "caution": "The crystal's structure or ground state is in some doubt; see the notes after the results.", "structure": {"cell": {"a": 7.314, "b": 4.703, "c": 8.976}, "sites": [["Yb", "4c", 0.0246, 0.25, 0.1816], ["Yb", "4c", 0.1543, 0.25, 0.5725], ["Ge", "4c", 0.2463, 0.25, 0.8907]], "relaxed_in": "r²SCAN", "starting_structure": "a measured one from the Crystallography Open Database"}, "values": {"mean_charges_e": {"Yb": 1.15, "Ge": -2.3}, "charges_of_unlike_sites_e": {"Yb1": 1.18, "Yb2": 1.12}, "mean_basin_volumes_Å3": {"Yb": 19.7, "Ge": 37.8}}, "ground_state": {"method": "r²SCAN", "program": "our DFT code", "energy_above_hull_meV_per_atom": 0, "magnetic_order": "none"}, "notes_on_the_results": {"notes": ["The remaining notes are on the crystal's structure and ground state.", "Its volume ends 6% smaller than in the measured structure from which it began, which is beyond the usual error.", "Learned potentials relaxed some other structures of this formula and put them higher, and DFT didn't calculate them, so one may still be lower.", "Spin–orbit coupling takes the ground state's density of states at the Fermi level from 0.42 to 3.97 per eV per atom. So large a change may come from a sharp peak, and is then unreliable."]}, "run_times": {"this_property": ["Our DFT code, r²SCAN single point with Bader charges (12 atoms, 280 k-points): 34 s on 16 vCPUs (AMD EPYC)."]}}